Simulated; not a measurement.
{"formula": "Sr2LaTaO6", "space_group": "C2/m", "property": "electric field gradients and quadrupole couplings", "method": {"name": "r²SCAN", "program": "dft", "known_error": "In our tests on 74 crystals, 83 quadrupole couplings of various elements lay typically 10% from the measured ones, and within 25% four times in five, though small ones can be far off."}, "notes": ["The gradients are for atoms at rest. Vzz is the tensor's principal value of largest size. A coupling is the size of eQVzz/h, for the isotope's tabulated quadrupole moment Q (Stone, IAEA, INDC(NDS)-0833, 2021). A site's number counts its element's sites in the structure's order.", "Spin–orbit coupling is left out, which can move the gradients at and beside Ta. In our tests it moved some heavy elements' by next to nothing, and Bi's in Bi₂Se₃ by over half.", "The remaining notes are on the crystal's structure and ground state.", "In a wide-gap oxide of Ti, V, Nb, Ta, Mo or W, the gap in r²SCAN is typically 0 to 15% below the measured edge of absorption, by our tests."], "caution": "Some of these results are doubtful; see the notes after them.", "values": {"sites": {"Sr": {"Vzz_1e21_V_per_m2": -5.73, "asymmetry": 0.75, "isotope": "87Sr", "quadrupole_coupling_size_MHz": 42.2, "highest_NQR_line_MHz": 6.71}, "La": {"Vzz_1e21_V_per_m2": -11.0, "asymmetry": 0.1, "Vzz_axis": "at 45° to its shortest bond (to O)", "isotope": "139La", "quadrupole_coupling_size_MHz": 55.0, "highest_NQR_line_MHz": 11.8}, "Ta": {"Vzz_1e21_V_per_m2": -4.44, "asymmetry": 0.1, "isotope": "181Ta", "quadrupole_coupling_size_MHz": 340, "highest_NQR_line_MHz": 72.8}, "O1": {"Vzz_1e21_V_per_m2": -1.39, "asymmetry": 0.88, "isotope": "17O", "quadrupole_coupling_size_MHz": 0.862, "highest_NQR_line_MHz": 0.232}, "O2": {"Vzz_1e21_V_per_m2": 1.25, "asymmetry": 0.96, "isotope": "17O", "quadrupole_coupling_size_MHz": 0.774, "highest_NQR_line_MHz": 0.206}}}, "structure": {"cell": {"a": 10.2, "b": 5.972, "c": 6.017, "beta": 124.05}, "sites": [["Sr", "4i", 0.2455, 0, 0.7243], ["La", "2a", 0, 0, 0], ["Ta", "2d", 0, 0.5, 0.5], ["O", "4i", 0.278, 0, 0.1702], ["O", "8j", 0.0625, 0.2662, 0.3388]], "relaxed_in": "r²SCAN", "starting_structure": "a calculated one from the Alexandria database"}, "ground_state": {"method": "r²SCAN", "program": "dft", "energy_above_hull_meV_per_atom": 22, "magnetic_order": "none"}, "notes_on_the_results": {"notes": ["Where the asymmetry is near 1, Vzz's sign and axis say little.", "The remaining notes are on the crystal's structure and ground state.", "Another structure of this formula, one built by analogy with a form of Sr₂NdTaO₆, in space group P2_1/c, lies 16 meV per atom below the crystal."]}, "run_times": {"this_property": ["r²SCAN single point with electric field gradients (10 atoms, 288 k-points): 11 s on 4 vCPUs (AMD EPYC)."]}}